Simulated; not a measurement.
{"reaction": "HfI(NMe2)3 → Hf(NMe2)3 + I", "what": "Loss of I from tris(dimethylamido)iodohafnium as a radical, in the gas", "ligands": {"NMe2": "dimethylamido"}, "about": "Each species is calculated as one uncharged molecule in vacuum, in its lowest form found, whatever its form in a real solid, liquid or vapour. Molecules are chosen to fill series, and some have never been made.", "series": ["Loss of I from MI(NMe2)3 as a radical, in the gas", "Loss of X from Hf(NMe2)3X as a radical, in the gas", "Loss of I from HfIZ3 as a radical, in the gas"], "method": {"program": "The DFT code, in Gaussian basis sets, with all electrons and scalar relativity (X2C).", "structures": "Shapes, conformers and spins were searched with the learned potential OrbMol-v2. The lowest few of each spin were then relaxed in PBE0-D3(BJ), which also gave the harmonic vibrations. That used x2c-TZVPPall on C and H, and the energies' basis on other atoms.", "energies": "Single points on those structures, each with a search for lower electronic states, in x2c-TZVPPall (quadruple zeta from K on) with added diffuse functions, and with no counterpoise correction. Open shells are unrestricted, and so is a singlet where that lowers it. Each species has the spin that is lowest in ωB97M-V, which is the main method. ωB97M(2) is a double hybrid. Its second-order term can fail badly for a partly filled d shell, above all in the first row.", "CCSD(T)": "On restricted Hartree–Fock orbitals, in x2c-TZVPPall, plus MP2's change on going to x2c-QZVPPall with added diffuse functions. Hf to Hg instead have cc-pwCVTZ-PP and cc-pwCVQZ-PP, with core potentials. The valence is correlated, with any shells just under it, and the rest is frozen. It isn't extrapolated to a complete basis.", "thermal_terms": "An ideal gas at 1 bar, of rigid rotors with PBE0-D3(BJ)'s unscaled harmonic vibrations. The entropy of modes under about 100 cm⁻¹ is damped by Grimme's formula. Only one conformer counts, so entropies and free energies of floppy molecules are rough. All the methods share these terms, and the spin–orbit shift.", "charges_and_bond_orders": "Intrinsic charges and spin populations come from the DFT code's own form of intrinsic atomic orbitals, and bond orders are Wiberg–Mayer indices in similar orbitals.", "spin_orbit_coupling": "Its shift is that of self-consistent two-component PBE0, in a triple-zeta basis with spin–orbit core potentials on heavy atoms. A light degenerate radical has its first-order lowering instead, and a free F, Cl or Br atom has its hydride's shift plus that lowering (an atom's from the DFT code's built-in PBE atom)."}, "check_against_measurements": "This reaction counts as unchecked, as the check had too few cases like it. On 30 measured transition metals' bond enthalpies (nearly all to F, Cl or methyl, and none of them to Zr or Hf), ωB97M-V is off by a mean of 18 kJ/mol (4.8%), and passes the marks that were set beforehand.", "check_of_the_search": "Of 139 random reactions that were searched again, with 2.5 times the effort and other random starts, 0 of 263 species and 2 of 32 saddles came out over 4 kJ/mol lower. The largest fall in a barrier was 41 kJ/mol (13%). The reaction enthalpies moved by a mean of 0.1 kJ/mol (0.04%). That leaves out 1 whose repeat hadn't ended.", "products_less_reactants": {"enthalpy_at_298_K_kJ_per_mol": {"ωB97M-V": 399.7, "PBE0-D3(BJ)": 399.7, "r²SCAN-D4": 396.9, "ωB97M(2)": 413.3, "CCSD(T)": 410.4}, "agreement": "The 5 values agree on its sign. They span 16 kJ/mol, or 4% of ωB97M-V's.", "its_parts_kJ_per_mol": {"ωB97M-V electronic energy": 433.7, "spin–orbit shift": -31.5, "PBE0-D3(BJ) zero-point energy": -3.7, "heating to 298 K": 1.2}, "PBE0-D3(BJ)_entropy_at_298_K_J_per_mol_K": 141, "ωB97M-V_Gibbs_energy_at_1_bar_kJ_per_mol": {"298 K": 358, "500 K": 328, "700 K": 298}, "D3(BJ)_dispersion's_part_of_PBE0's_value_kJ_per_mol": 16.2}, "the_broken_bond_in_PBE0-D3(BJ)": {"ligand": "I", "distances_Å": {"Hf–I": 2.771}, "bond_order": 0.85, "relaxed_force_constant_N_per_m": 132, "ligand's_intrinsic_charge_e": -0.43, "ligand's_Bader_charge_e": -0.67, "electronic_energy_to_part_the_unrelaxed_fragments_kJ_per_mol": 444, "their_relaxation_afterwards_kJ_per_mol": {"the rest": -11, "the ligand": 0}}, "ceilings_on_the_rate": {"method": "A rough ceiling, as no path was searched: the equilibrium constant, times the rate at which the two products would rejoin if every collision of hard spheres 5 Å across did so, and at most kT/h. A barrier to rejoining, a change of spin or the need to line up makes the real rate lower, perhaps by powers of ten. It's the forward rate alone, in the high-pressure limit, so a small molecule at a reactor's pressure can be far slower, and a surface far faster. The rates aren't checked against measurements, and an error of 10 kJ/mol changes one 8-fold at 300 °C. The methods share their entropies, whose error can be tenfold too, and isn't in the spread.", "200 °C": {"log10_of_the_rate_per_s": {"ωB97M-V": -27.0, "PBE0-D3(BJ)": -27.0, "r²SCAN-D4": -26.7, "ωB97M(2)": -28.5, "CCSD(T)": -28.2}, "spread_across_methods_in_powers_of_ten": 1.8, "in_ωB97M-V": {"set_by": "the products' parting", "ΔH_kJ_per_mol": 399, "log10_of_the_prefactor_of_exp(−ΔH/RT)_per_s": 17.0}}, "300 °C": {"log10_of_the_rate_per_s": {"ωB97M-V": -19.3, "PBE0-D3(BJ)": -19.3, "r²SCAN-D4": -19.1, "ωB97M(2)": -20.6, "CCSD(T)": -20.3}, "spread_across_methods_in_powers_of_ten": 1.5, "in_ωB97M-V": {"set_by": "the products' parting", "ΔH_kJ_per_mol": 399, "log10_of_the_prefactor_of_exp(−ΔH/RT)_per_s": 17.0}}, "400 °C": {"log10_of_the_rate_per_s": {"ωB97M-V": -13.9, "PBE0-D3(BJ)": -13.9, "r²SCAN-D4": -13.7, "ωB97M(2)": -15.0, "CCSD(T)": -14.7}, "spread_across_methods_in_powers_of_ten": 1.3, "in_ωB97M-V": {"set_by": "the products' parting", "ΔH_kJ_per_mol": 398, "log10_of_the_prefactor_of_exp(−ΔH/RT)_per_s": 17.0}}}, "species": [{"species": "HfI(NMe2)3", "name": "tris(dimethylamido)iodohafnium", "formula": "C6H18HfIN3", "spin": "singlet", "starts_relaxed": {"by the learned potential": 32, "by DFT, until clearly higher": 1}, "in_PBE0-D3(BJ)": {"bonds_to_the_centre": [{"ligand": "I", "count": 1, "distances_Å": {"Hf–I": 2.771}, "bond_order": 0.85, "relaxed_force_constant_N_per_m": 132, "ligand's_intrinsic_charge_e": -0.43}, {"ligand": "NMe2", "count": 3, "distances_Å": {"Hf–N": 2.004}, "bond_order": 1.05, "relaxed_force_constant_N_per_m": 334, "ligand's_intrinsic_charge_e": -0.26}], "angles_degrees": {"I–Hf–N": [111], "N–Hf–N": [108]}, "centre's_charge_e": {"intrinsic": 1.22, "Bader": 2.34}, "dipole_moment_D": 3.65, "highest_filled_level_eV": -6.48, "orbital_gap_eV": 6.09, "zero_point_energy_kJ_per_mol": 643.2, "entropy_at_298_K_J_per_mol_K": 573, "strongest_harmonic_infrared_bands_[cm⁻¹,km/mol]": [[982, 320], [1299, 157], [2979, 461], [3022, 190], [3049, 161]], "atoms_Å": "Hf 0.000 0.000 0.000; I -1.670 1.396 -1.715; C -1.886 -2.159 0.504; N -0.519 -1.934 0.088; C 0.182 -3.152 -0.218; H -2.472 -2.663 -0.275; H -2.394 -1.209 0.717; H -1.939 -2.768 1.417; H 0.227 -3.820 0.653; H -0.308 -3.707 -1.030; H 1.206 -2.937 -0.525; C -0.463 0.185 3.126; N -0.091 0.750 1.857; C 0.245 2.154 1.942; H 0.352 0.267 3.857; H -1.338 0.693 3.554; H -0.706 -0.873 3.016; H 0.511 2.557 0.956; H 1.102 2.329 2.607; H -0.598 2.753 2.310; C 3.106 0.610 -0.007; N 1.905 0.102 -0.614; C 2.118 -0.395 -1.956; H 3.879 -0.167 0.066; H 3.532 1.440 -0.586; H 2.900 0.970 1.002; H 2.493 0.389 -2.626; H 2.834 -1.228 -1.974; H 1.180 -0.762 -2.394"}}, {"species": "Hf(NMe2)3", "name": "tris(dimethylamido)hafnium", "formula": "C6H18HfN3", "spin": "doublet", "⟨S²⟩_in_ωB97M-V": 0.752, "starts_relaxed": {"by the learned potential": 32, "by DFT, until clearly higher": 1}, "in_PBE0-D3(BJ)": {"bonds_to_the_centre": [{"ligand": "NMe2", "count": 3, "distances_Å": {"Hf–N": 2.024}, "bond_order": 1.01, "relaxed_force_constant_N_per_m": 302, "ligand's_intrinsic_charge_e": -0.33}], "angles_degrees": {"N–Hf–N": [120]}, "centre's_charge_e": {"intrinsic": 0.98, "Bader": 1.86}, "centre's_intrinsic_spin_population": 1.04, "dipole_moment_D": 0.32, "highest_filled_level_eV": -4.0, "orbital_gap_eV": 3.04, "zero_point_energy_kJ_per_mol": 639.5, "entropy_at_298_K_J_per_mol_K": 534, "strongest_harmonic_infrared_bands_[cm⁻¹,km/mol]": [[984, 354], [1293, 151], [2971, 678], [3010, 225], [3069, 131]], "atoms_Å": "Hf 0.000 0.000 0.000; C 2.575 1.302 -0.858; N 1.780 0.101 -0.957; C 2.414 -0.897 -1.779; H 2.723 1.781 -1.837; H 3.569 1.097 -0.437; H 2.100 2.036 -0.198; H 3.382 -1.215 -1.366; H 2.600 -0.523 -2.796; H 1.783 -1.784 -1.875; C -2.120 1.656 1.350; N -0.992 1.705 0.450; C -0.739 3.041 -0.024; H -1.969 2.306 2.224; H -3.052 1.972 0.860; H -2.275 0.643 1.735; H 0.094 3.054 -0.732; H -1.612 3.456 -0.546; H -0.493 3.728 0.798; C -0.179 -3.003 0.102; N -0.945 -1.782 0.170; C -2.350 -2.036 0.350; H 0.892 -2.793 0.006; H -0.301 -3.609 1.011; H -0.474 -3.627 -0.754; H -2.553 -2.567 1.292; H -2.920 -1.104 0.363; H -2.756 -2.652 -0.465"}}, {"species": "I", "name": "iodine atom", "formula": "I", "smiles": "[I]", "spin": "doublet", "⟨S²⟩_in_ωB97M-V": 0.753}], "run_times": ["search over shapes, conformers and spins, with the learned potential OrbMol-v2, 2 runs (28 to 29 atoms): 228 to 263 s each on 4 vCPUs (AMD EPYC).", "PBE0-D3(BJ) relaxations and vibrations, in the DFT code, 2 runs (28 to 29 atoms): 367 to 651 s each on 16 vCPUs (AMD EPYC).", "single points in four functionals, with PBE0's charges and bond orders, in the DFT code, 2 runs (28 to 29 atoms): 233 to 234 s each on 16 vCPUs (AMD EPYC).", "PBE0-D3(BJ) relaxations and vibrations, in the DFT code (1 atoms): 6 s on 4 vCPUs (AMD EPYC).", "single points in four functionals, with PBE0's charges and bond orders, in the DFT code (1 atoms): 7 s on 4 vCPUs (AMD EPYC).", "PBE0 single points without and with spin–orbit coupling, in the DFT code (29 atoms): 34 s on 16 vCPUs (AMD EPYC).", "CCSD(T) in a triple-zeta basis, and MP2 in a quadruple-zeta one, in the DFT code (29 atoms): 53 s on one H200.", "PBE0 single points without and with spin–orbit coupling, in the DFT code (28 atoms): 122 s on 8 vCPUs (AMD EPYC).", "CCSD(T) in a triple-zeta basis, and MP2 in a quadruple-zeta one, in the DFT code (28 atoms): 174 s on one H100.", "PBE0 single points without and with spin–orbit coupling, in the DFT code (1 atoms): 4 s on 4 vCPUs (AMD EPYC).", "CCSD(T) in a triple-zeta basis, and MP2 in a quadruple-zeta one, in the DFT code (1 atoms): 5 s on 4 vCPUs (AMD EPYC).", "PBE0-D3(BJ) single points of the two unrelaxed fragments, in the DFT code (28 atoms): 44 s on 8 vCPUs (AMD EPYC)."]}